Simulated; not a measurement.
{"series": "on AlN(10-10), with one NH₂ on each top Al and one H on each top N: first AlEt₃ monomer binds at N–H and loses Et as C₂H₆; and in this step the radical R takes a hydrogen from the grafted group's Et", "what_changes": "the radical R", "about": "These values are gathered from the members' own records, and the series may have further members that aren't given here. A pair of members is compared in the methods that have both. The methods disagree on it if two put it in opposite orders, each by more than any stated margin, and it's otherwise too close to tell if one is within that margin. Signs are counted likewise. A percentage is null where the mean size is within the margin. Agreement between methods doesn't show that they're right.", "quantities": [{"quantity": "the barrier from the lowest earlier minimum on the surface to the saddle, in eV", "methods_and_checks": ["Plane-wave PAW DFT on slabs in VASP 6.6.1, with no zero-point terms. A learned potential proposed the structures, r²SCAN+rVV10 converged them, and any other method is a single point on those. This sort of step hasn't been checked against measurements. Where 17 of our saddles' energies from the gas were set against experiments, mostly for small molecules on silicon and metals, r²SCAN+rVV10 was off by 0.38 eV on average (70% of their mean size), and too low in 16. On the same structures the error was 0.30 eV (55%) in rev-vdW-DF2, 0.28 eV (51%) in RPBE. These checks, and any counts of repeated searches, are from calculations in our DFT code, another code. On our DFT code's structures for 81 cases, VASP's barriers and energies differed from that code's by a mean 0.016 eV in r²SCAN+rVV10 (1.4% of their mean size), by 0.009 eV or less in HSE06-D3(BJ) and RPBE (under 1%), and by 0.031 eV in rev-vdW-DF2 (3%). In the 38 quickest of 64 cases that were repeated whole, r²SCAN+rVV10's values differed by a median 0.013 eV (1%). But three of those searches ended with another path or site, and had values up to fourfold, or 1.5 eV, apart. RPBE has no dispersion term, so can put a state that dispersion binds, as it does a large adsorbed molecule, far too high. The methods' agreement is therefore also counted without it."], "members": [{"member": "H", "note": "Its radical was aimed by rule, with no wider search.", "r²SCAN+rVV10": 0.03, "HSE06-D3(BJ)": 0.08, "rev-vdW-DF2": -0.03, "RPBE": 0.0}, {"member": "NH₂", "note": "Its radical was aimed by rule, with no wider search.", "r²SCAN+rVV10": 0.31, "HSE06-D3(BJ)": 0.35, "rev-vdW-DF2": 0.15, "RPBE": 0.02}], "agreement": {"margin": 0.03, "all methods but RPBE": {"on_each_member's_sign": {"agree": 1, "disagree": 0, "too_close_to_tell": 1}, "on_each_pair's_order": {"agree": 1, "disagree": 0}}, "all methods": {"on_each_member's_sign": {"agree": 0, "disagree": 0, "too_close_to_tell": 2}, "on_each_pair's_order": {"agree": 0, "disagree": 0, "too_close_to_tell": 1}}, "HSE06-D3(BJ) against r²SCAN+rVV10": {"on_each_member's_sign": {"agree": 1, "disagree": 0, "too_close_to_tell": 1}, "on_each_pair's_order": {"agree": 1, "disagree": 0}, "mean_difference": 0.045, "mean_absolute_difference_as_percent_of_the_mean_size": 26.5, "mean_absolute_difference_in_changes_between_members_as_percent_of_their_mean_size": 3.6}, "rev-vdW-DF2 against r²SCAN+rVV10": {"on_each_member's_sign": {"agree": 1, "disagree": 0, "too_close_to_tell": 1}, "on_each_pair's_order": {"agree": 1, "disagree": 0}, "mean_difference": -0.11, "mean_absolute_difference_as_percent_of_the_mean_size": 64.7, "mean_absolute_difference_in_changes_between_members_as_percent_of_their_mean_size": 35.7}, "RPBE against r²SCAN+rVV10": {"on_each_member's_sign": {"agree": 0, "disagree": 0, "too_close_to_tell": 2}, "on_each_pair's_order": {"agree": 0, "disagree": 0, "too_close_to_tell": 1}, "mean_difference": -0.16, "mean_absolute_difference_as_percent_of_the_mean_size": 94.1, "mean_absolute_difference_in_changes_between_members_as_percent_of_their_mean_size": 92.9}}}, {"quantity": "the largest rise on the whole way from the reactants to the products, any desorption included, in eV", "methods_and_checks": ["Plane-wave PAW DFT on slabs in VASP 6.6.1, with no zero-point terms. A learned potential proposed the structures, r²SCAN+rVV10 converged them, and any other method is a single point on those. This sort of step hasn't been checked against measurements. Where 17 of our saddles' energies from the gas were set against experiments, mostly for small molecules on silicon and metals, r²SCAN+rVV10 was off by 0.38 eV on average (70% of their mean size), and too low in 16. On the same structures the error was 0.30 eV (55%) in rev-vdW-DF2, 0.28 eV (51%) in RPBE. These checks, and any counts of repeated searches, are from calculations in our DFT code, another code. On our DFT code's structures for 81 cases, VASP's barriers and energies differed from that code's by a mean 0.016 eV in r²SCAN+rVV10 (1.4% of their mean size), by 0.009 eV or less in HSE06-D3(BJ) and RPBE (under 1%), and by 0.031 eV in rev-vdW-DF2 (3%). In the 38 quickest of 64 cases that were repeated whole, r²SCAN+rVV10's values differed by a median 0.013 eV (1%). But three of those searches ended with another path or site, and had values up to fourfold, or 1.5 eV, apart. RPBE has no dispersion term, so can put a state that dispersion binds, as it does a large adsorbed molecule, far too high. The methods' agreement is therefore also counted without it."], "members": [{"member": "H", "note": "Its radical was aimed by rule, with no wider search.", "r²SCAN+rVV10": 0.07, "HSE06-D3(BJ)": 0.14, "rev-vdW-DF2": 0.08, "RPBE": 0.07}, {"member": "NH₂", "note": "Its radical was aimed by rule, with no wider search.", "r²SCAN+rVV10": 0.44, "HSE06-D3(BJ)": 0.44, "rev-vdW-DF2": 0.4, "RPBE": 0.05}], "agreement": {"margin": 0.03, "all methods but RPBE": {"on_each_member's_sign": {"agree": 2, "disagree": 0}, "on_each_pair's_order": {"agree": 1, "disagree": 0}}, "all methods": {"on_each_member's_sign": {"agree": 2, "disagree": 0}, "on_each_pair's_order": {"agree": 0, "disagree": 0, "too_close_to_tell": 1}}, "HSE06-D3(BJ) against r²SCAN+rVV10": {"on_each_member's_sign": {"agree": 2, "disagree": 0}, "on_each_pair's_order": {"agree": 1, "disagree": 0}, "mean_difference": 0.035, "mean_absolute_difference_as_percent_of_the_mean_size": 13.7, "mean_absolute_difference_in_changes_between_members_as_percent_of_their_mean_size": 18.9}, "rev-vdW-DF2 against r²SCAN+rVV10": {"on_each_member's_sign": {"agree": 2, "disagree": 0}, "on_each_pair's_order": {"agree": 1, "disagree": 0}, "mean_difference": -0.015, "mean_absolute_difference_as_percent_of_the_mean_size": 9.8, "mean_absolute_difference_in_changes_between_members_as_percent_of_their_mean_size": 13.5}, "RPBE against r²SCAN+rVV10": {"on_each_member's_sign": {"agree": 2, "disagree": 0}, "on_each_pair's_order": {"agree": 0, "disagree": 0, "too_close_to_tell": 1}, "mean_difference": -0.195, "mean_absolute_difference_as_percent_of_the_mean_size": 76.5, "mean_absolute_difference_in_changes_between_members_as_percent_of_their_mean_size": 105.4}}}, {"quantity": "the saddle's energy from the gas, in eV", "methods_and_checks": ["Plane-wave PAW DFT on slabs in VASP 6.6.1, with no zero-point terms. A learned potential proposed the structures, r²SCAN+rVV10 converged them, and any other method is a single point on those. This sort of step hasn't been checked against measurements. Where 17 of our saddles' energies from the gas were set against experiments, mostly for small molecules on silicon and metals, r²SCAN+rVV10 was off by 0.38 eV on average (70% of their mean size), and too low in 16. On the same structures the error was 0.30 eV (55%) in rev-vdW-DF2, 0.28 eV (51%) in RPBE. These checks, and any counts of repeated searches, are from calculations in our DFT code, another code. On our DFT code's structures for 81 cases, VASP's barriers and energies differed from that code's by a mean 0.016 eV in r²SCAN+rVV10 (1.4% of their mean size), by 0.009 eV or less in HSE06-D3(BJ) and RPBE (under 1%), and by 0.031 eV in rev-vdW-DF2 (3%). In the 38 quickest of 64 cases that were repeated whole, r²SCAN+rVV10's values differed by a median 0.013 eV (1%). But three of those searches ended with another path or site, and had values up to fourfold, or 1.5 eV, apart. RPBE has no dispersion term, so can put a state that dispersion binds, as it does a large adsorbed molecule, far too high. The methods' agreement is therefore also counted without it."], "members": [{"member": "H", "note": "Its radical was aimed by rule, with no wider search.", "r²SCAN+rVV10": -0.02, "HSE06-D3(BJ)": 0.14, "rev-vdW-DF2": -0.1, "RPBE": 0.07}, {"member": "NH₂", "note": "Its radical was aimed by rule, with no wider search.", "r²SCAN+rVV10": -0.1, "HSE06-D3(BJ)": -0.02, "rev-vdW-DF2": -0.27, "RPBE": 0.05}], "agreement": {"margin": 0.03, "all methods but RPBE": {"on_each_member's_sign": {"agree": 0, "disagree": 1, "too_close_to_tell": 1}, "on_each_pair's_order": {"agree": 1, "disagree": 0}}, "all methods": {"on_each_member's_sign": {"agree": 0, "disagree": 2}, "on_each_pair's_order": {"agree": 0, "disagree": 0, "too_close_to_tell": 1}}, "HSE06-D3(BJ) against r²SCAN+rVV10": {"on_each_member's_sign": {"agree": 0, "disagree": 0, "too_close_to_tell": 2}, "on_each_pair's_order": {"agree": 1, "disagree": 0}, "mean_difference": 0.12, "mean_absolute_difference_as_percent_of_the_mean_size": 200.0, "mean_absolute_difference_in_changes_between_members_as_percent_of_their_mean_size": 100.0}, "rev-vdW-DF2 against r²SCAN+rVV10": {"on_each_member's_sign": {"agree": 1, "disagree": 0, "too_close_to_tell": 1}, "on_each_pair's_order": {"agree": 1, "disagree": 0}, "mean_difference": -0.125, "mean_absolute_difference_as_percent_of_the_mean_size": 208.3, "mean_absolute_difference_in_changes_between_members_as_percent_of_their_mean_size": 112.5}, "RPBE against r²SCAN+rVV10": {"on_each_member's_sign": {"agree": 0, "disagree": 1, "too_close_to_tell": 1}, "on_each_pair's_order": {"agree": 0, "disagree": 0, "too_close_to_tell": 1}, "mean_difference": 0.12, "mean_absolute_difference_as_percent_of_the_mean_size": 200.0, "mean_absolute_difference_in_changes_between_members_as_percent_of_their_mean_size": 75.0}}}, {"quantity": "the adsorption energy, in eV", "methods_and_checks": ["Plane-wave PAW DFT on slabs in VASP 6.6.1, with no zero-point terms. A learned potential proposed the structures, r²SCAN+rVV10 converged them, and any other method is a single point on those. This sort of step hasn't been checked against measurements. Where 17 of our saddles' energies from the gas were set against experiments, mostly for small molecules on silicon and metals, r²SCAN+rVV10 was off by 0.38 eV on average (70% of their mean size), and too low in 16. On the same structures the error was 0.30 eV (55%) in rev-vdW-DF2, 0.28 eV (51%) in RPBE. These checks, and any counts of repeated searches, are from calculations in our DFT code, another code. On our DFT code's structures for 81 cases, VASP's barriers and energies differed from that code's by a mean 0.016 eV in r²SCAN+rVV10 (1.4% of their mean size), by 0.009 eV or less in HSE06-D3(BJ) and RPBE (under 1%), and by 0.031 eV in rev-vdW-DF2 (3%). In the 38 quickest of 64 cases that were repeated whole, r²SCAN+rVV10's values differed by a median 0.013 eV (1%). But three of those searches ended with another path or site, and had values up to fourfold, or 1.5 eV, apart. RPBE has no dispersion term, so can put a state that dispersion binds, as it does a large adsorbed molecule, far too high. The methods' agreement is therefore also counted without it."], "members": [{"member": "H", "note": "Its radical was aimed by rule, with no wider search.", "r²SCAN+rVV10": -0.05, "HSE06-D3(BJ)": 0.06, "rev-vdW-DF2": -0.07, "RPBE": 0.07}, {"member": "NH₂", "note": "Its radical was aimed by rule, with no wider search.", "r²SCAN+rVV10": -0.41, "HSE06-D3(BJ)": -0.36, "rev-vdW-DF2": -0.42, "RPBE": 0.03}], "agreement": {"margin": 0.03, "all methods but RPBE": {"on_each_member's_sign": {"agree": 1, "disagree": 1}, "on_each_pair's_order": {"agree": 1, "disagree": 0}}, "all methods": {"on_each_member's_sign": {"agree": 0, "disagree": 1, "too_close_to_tell": 1}, "on_each_pair's_order": {"agree": 1, "disagree": 0}}, "HSE06-D3(BJ) against r²SCAN+rVV10": {"on_each_member's_sign": {"agree": 1, "disagree": 1}, "on_each_pair's_order": {"agree": 1, "disagree": 0}, "mean_difference": 0.08, "mean_absolute_difference_as_percent_of_the_mean_size": 34.8, "mean_absolute_difference_in_changes_between_members_as_percent_of_their_mean_size": 16.7}, "rev-vdW-DF2 against r²SCAN+rVV10": {"on_each_member's_sign": {"agree": 2, "disagree": 0}, "on_each_pair's_order": {"agree": 1, "disagree": 0}, "mean_difference": -0.015, "mean_absolute_difference_as_percent_of_the_mean_size": 6.5, "mean_absolute_difference_in_changes_between_members_as_percent_of_their_mean_size": 2.8}, "RPBE against r²SCAN+rVV10": {"on_each_member's_sign": {"agree": 0, "disagree": 1, "too_close_to_tell": 1}, "on_each_pair's_order": {"agree": 1, "disagree": 0}, "mean_difference": 0.28, "mean_absolute_difference_as_percent_of_the_mean_size": 121.7, "mean_absolute_difference_in_changes_between_members_as_percent_of_their_mean_size": 88.9}}}, {"quantity": "the reaction energy, in eV", "methods_and_checks": ["Plane-wave PAW DFT on slabs in VASP 6.6.1, with no zero-point terms. A learned potential proposed the structures, r²SCAN+rVV10 converged them, and any other method is a single point on those. This sort of step hasn't been checked against measurements. Where 17 of our saddles' energies from the gas were set against experiments, mostly for small molecules on silicon and metals, r²SCAN+rVV10 was off by 0.38 eV on average (70% of their mean size), and too low in 16. On the same structures the error was 0.30 eV (55%) in rev-vdW-DF2, 0.28 eV (51%) in RPBE. These checks, and any counts of repeated searches, are from calculations in our DFT code, another code. On our DFT code's structures for 81 cases, VASP's barriers and energies differed from that code's by a mean 0.016 eV in r²SCAN+rVV10 (1.4% of their mean size), by 0.009 eV or less in HSE06-D3(BJ) and RPBE (under 1%), and by 0.031 eV in rev-vdW-DF2 (3%). In the 38 quickest of 64 cases that were repeated whole, r²SCAN+rVV10's values differed by a median 0.013 eV (1%). But three of those searches ended with another path or site, and had values up to fourfold, or 1.5 eV, apart. RPBE has no dispersion term, so can put a state that dispersion binds, as it does a large adsorbed molecule, far too high. The methods' agreement is therefore also counted without it."], "members": [{"member": "H", "note": "Its radical was aimed by rule, with no wider search.", "r²SCAN+rVV10": -0.52, "HSE06-D3(BJ)": -0.32, "rev-vdW-DF2": -0.56, "RPBE": -0.49}, {"member": "NH₂", "note": "Its radical was aimed by rule, with no wider search.", "r²SCAN+rVV10": -0.66, "HSE06-D3(BJ)": -0.65, "rev-vdW-DF2": -0.73, "RPBE": -0.68}], "agreement": {"margin": 0.03, "all methods but RPBE": {"on_each_member's_sign": {"agree": 2, "disagree": 0}, "on_each_pair's_order": {"agree": 1, "disagree": 0}}, "all methods": {"on_each_member's_sign": {"agree": 2, "disagree": 0}, "on_each_pair's_order": {"agree": 1, "disagree": 0}}, "HSE06-D3(BJ) against r²SCAN+rVV10": {"on_each_member's_sign": {"agree": 2, "disagree": 0}, "on_each_pair's_order": {"agree": 1, "disagree": 0}, "mean_difference": 0.105, "mean_absolute_difference_as_percent_of_the_mean_size": 17.8, "mean_absolute_difference_in_changes_between_members_as_percent_of_their_mean_size": 135.7}, "rev-vdW-DF2 against r²SCAN+rVV10": {"on_each_member's_sign": {"agree": 2, "disagree": 0}, "on_each_pair's_order": {"agree": 1, "disagree": 0}, "mean_difference": -0.055, "mean_absolute_difference_as_percent_of_the_mean_size": 9.3, "mean_absolute_difference_in_changes_between_members_as_percent_of_their_mean_size": 21.4}, "RPBE against r²SCAN+rVV10": {"on_each_member's_sign": {"agree": 2, "disagree": 0}, "on_each_pair's_order": {"agree": 1, "disagree": 0}, "mean_difference": 0.005, "mean_absolute_difference_as_percent_of_the_mean_size": 4.2, "mean_absolute_difference_in_changes_between_members_as_percent_of_their_mean_size": 35.7}}}]}